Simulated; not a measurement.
{"formula": "SnIr2S5", "space_group": "P2/m", "property": "one free layer's structure and bands, and the energy to peel it off the crystal", "method": {"name": "r²SCAN+rVV10, with HSE06 for the gap that is marked so", "program": "dft", "known_error": "In our tests its exfoliation energies lay within the wide scatter of measurements for three crystals and 35% under the one measurement for a fourth, the gaps of 11 monolayers were on average a fifth narrower than tunnelling spectra give on a substrate (which itself narrows them), and the ionisation energies of three dichalcogenides were within 0.15 eV of the usual values on a substrate, so that with the narrow gaps their affinities came out 0.4 to 0.6 eV too large, while wide-gap BN's ionisation energy was 1.5 eV too small. Those tests were all without HSE06."}, "notes": ["X lies along the layer's a, and Y along its b.", "The layer's other figures leave out spin–orbit coupling.", "The shortest contact between the crystal's layers is S–S.", "The layer was relaxed with about 14 Å of vacuum between its images, keeping its symmetry, and wasn't tested for distortions or unstable vibrations. Its cell is converged to about 0.3% by its stress, with any steps made between relaxations in fixed cells.", "The space group and the ground state are the bulk crystal's, as are the sizes of the errors in the later notes, though their warnings about the method hold for the layer too.", "The remaining notes are on the crystal's structure and ground state.", "The gap in r²SCAN+rVV10 is typically 20 to 30% too narrow, by our tests."], "caution": "Some of these results are doubtful; see the notes after them.", "values": {"exfoliation_energy_meV_per_Å2": 19.1, "exfoliation_energy_meV_per_atom": 31, "layer_band_gap_eV": 1.38, "layer_gap_is_direct": false, "layer_least_direct_gap_eV": 1.59, "layer_valence_top_at": "a point 0.3 of the way from Γ to X", "layer_conduction_bottom_at": "S", "layer_band_gap_hse06_eV": 2.0, "layer_band_gap_with_spin_orbit_eV": 1.36, "layer_ionisation_energy_eV": 6.53, "layer_electron_affinity_eV": 5.15, "layer_magnetic_order": "none", "layer_thickness_between_outermost_nuclei_Å": 11.31, "layer_strain_when_freed_percent": {"least": -0.3, "greatest": 0.0}, "layer_spacing_in_the_crystal_Å": 11.87, "shortest_contact_between_layers_Å": 3.57}, "structure": {"free_layer": {"layer_group_in_its_standard_setting": "p2/m11", "cell": {"a": 3.59, "b": 7.25, "gamma": 90.0}, "columns": ["element", "x", "y", "height_Å"], "atoms": [["Sn", 0.0, 0.9572, -4.087], ["Sn", 0.0, 0.0428, 4.087], ["Ir", 0.5, 0.3106, -1.75], ["Ir", 0.0, 0.8036, -1.711], ["Ir", 0.0, 0.1964, 1.711], ["Ir", 0.5, 0.6894, 1.75], ["S", 0.5, 0.9347, -5.655], ["S", 0.0, 0.2884, -3.343], ["S", 0.5, 0.6182, -2.56], ["S", 0.5, 0.9941, -1.176], ["S", 0.0, 0.3519, -0.313], ["S", 0.0, 0.6481, 0.313], ["S", 0.5, 0.0059, 1.176], ["S", 0.5, 0.3818, 2.56], ["S", 0.0, 0.7116, 3.343], ["S", 0.5, 0.0653, 5.655]], "relaxed_in": "r²SCAN+rVV10"}, "bulk_crystal": {"cell": {"a": 7.27, "b": 3.59, "c": 12.171, "beta": 102.78}, "sites": [["Sn", "2m", 0.1696, 0, 0.3439], ["Ir", "2m", 0.2499, 0, 0.1441], ["Ir", "2n", 0.2559, 0.5, 0.8526], ["S", "2m", 0.1842, 0, 0.7189], ["S", "2m", 0.3424, 0, 0.9737], ["S", "2n", 0.0427, 0.5, 0.0992], ["S", "2n", 0.245, 0.5, 0.4757], ["S", "2n", 0.4618, 0.5, 0.2154]], "relaxed_in": "r²SCAN+rVV10", "starting_structure": "a guess, made by putting other elements into another crystal's structure, and relaxing or resizing it with learned potentials"}}, "ground_state": {"method": "r²SCAN+rVV10", "program": "dft", "energy_above_hull_meV_per_atom": 0, "magnetic_order": "none"}, "notes_on_the_results": {"notes": ["Where the edges lie is less sure than the gap, since other valleys may come close.", "In HSE06, by the DFT code, at the same positions and without spin–orbit coupling, the layer's gap is 2.00 eV, indirect by 0.10 eV. The crystal's gap in HSE06 is 1.75 eV.", "In the DFT code's r²SCAN+rVV10, the layer's gap is 1.36 eV with spin–orbit coupling and 1.38 eV without."]}, "run_times": {"this_property": ["r²SCAN+rVV10 single point, 8 runs (16 atoms, 84 k-points): 7 to 18 s each on 16 vCPUs (AMD EPYC), summing to 84 s.", "r²SCAN+rVV10 single point, 3 runs (16 atoms, cell with vacuum): from 19 s (18 k-points) to 26 s (28 k-points) on 4 vCPUs (AMD EPYC), summing to 68 s.", "r²SCAN+rVV10 relaxation in a fixed cell, 4 runs (16 atoms, 28 k-points, cell with vacuum): from 12 s (6 steps) to 16 s (7 steps) on 16 vCPUs (AMD EPYC), summing to 56 s.", "r²SCAN+rVV10 single point with band energies, 4 runs (16 atoms, cell with vacuum): from 10 s (20 k-points, bands at 44 k-points) to 28 s (28 k-points, bands at 44 k-points) on 16 vCPUs (AMD EPYC), summing to 76 s.", "HSE06 single point with band energies (16 atoms, 24 k-points, bands at 6 k-points, cell with vacuum): 39 s on 32 vCPUs (AMD EPYC).", "HSE06 single point with band energies (16 atoms, 48 k-points, bands at 6 k-points): 49 s on 16 vCPUs (AMD EPYC).", "r²SCAN+rVV10+SOC single point with band energies (16 atoms, 18 k-points, bands at 13 k-points, cell with vacuum): 39 s on 16 vCPUs (AMD EPYC).", "Together these used 1.8 vCPU-hours."]}}